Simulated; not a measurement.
{"series": "A free film of monoclinic (P2₁/c) ZrO2 with (-101) faces, 8 layers of cations thick, at its crystal's own lattice, with n × (HCl taken up) on each face of the cell", "what_changes": "the number n", "about": "These values are gathered from the members' own records, and the series may have further members that aren't given here. A pair of members is compared in the methods that have both. The methods disagree on it if two put it in opposite orders, each by more than any stated margin, and it's otherwise too close to tell if one is within that margin. Signs are counted likewise. A percentage is null where the mean size is within the margin. Agreement between methods doesn't show that they're right.", "quantities": [{"quantity": "the mean surface energy of its two faces, against free HCl at 0 K, in J/m²", "methods_and_checks": ["Single points, in VASP unless another code is named, on r²SCAN+rVV10 structures that the learned potential PET-MAD searched, at 0 K with static nuclei. One-shot HSE06 is HSE06's energy and levels on r²SCAN+rVV10's orbitals, without self-consistency. It hasn't been checked against measurements. A search with twice the effort, from another seed, found a lower form, by over 0.02 J/m², in 3 of 34 films with an ending or moved ions that keep their phase. The largest gain was 0.09 J/m², or 8% of their mean surface energy. The records give the forms so found, but a film with no such start may have missed as much."], "members": [{"member": "n = 1", "r²SCAN+rVV10": 0.637, "r²SCAN": 0.458, "PBEsol": 0.441, "LDA": 0.56, "one-shot HSE06": 0.365}, {"member": "n = 3", "r²SCAN+rVV10": -0.339, "r²SCAN": -0.304, "PBEsol": -0.368, "LDA": -0.651, "one-shot HSE06": -0.218}], "agreement": {"margin": 0.02, "all methods": {"on_each_member's_sign": {"agree": 2, "disagree": 0}, "on_each_pair's_order": {"agree": 1, "disagree": 0}}, "r²SCAN against r²SCAN+rVV10": {"on_each_member's_sign": {"agree": 2, "disagree": 0}, "on_each_pair's_order": {"agree": 1, "disagree": 0}, "mean_difference": -0.072, "mean_absolute_difference_as_percent_of_the_mean_size": 21.9, "mean_absolute_difference_in_changes_between_members_as_percent_of_their_mean_size": 21.9}, "PBEsol against r²SCAN+rVV10": {"on_each_member's_sign": {"agree": 2, "disagree": 0}, "on_each_pair's_order": {"agree": 1, "disagree": 0}, "mean_difference": -0.112, "mean_absolute_difference_as_percent_of_the_mean_size": 23.1, "mean_absolute_difference_in_changes_between_members_as_percent_of_their_mean_size": 17.1}, "LDA against r²SCAN+rVV10": {"on_each_member's_sign": {"agree": 2, "disagree": 0}, "on_each_pair's_order": {"agree": 1, "disagree": 0}, "mean_difference": -0.194, "mean_absolute_difference_as_percent_of_the_mean_size": 39.9, "mean_absolute_difference_in_changes_between_members_as_percent_of_their_mean_size": 24.1}, "one-shot HSE06 against r²SCAN+rVV10": {"on_each_member's_sign": {"agree": 2, "disagree": 0}, "on_each_pair's_order": {"agree": 1, "disagree": 0}, "mean_difference": -0.0755, "mean_absolute_difference_as_percent_of_the_mean_size": 40.3, "mean_absolute_difference_in_changes_between_members_as_percent_of_their_mean_size": 40.3}}}, {"quantity": "the film's energy over the compound's usual crystal, against free HCl at 0 K, in meV per cation", "methods_and_checks": ["Single points, in VASP unless another code is named, on r²SCAN+rVV10 structures that the learned potential PET-MAD searched, at 0 K with static nuclei. One-shot HSE06 is HSE06's energy and levels on r²SCAN+rVV10's orbitals, without self-consistency. It hasn't been checked against measurements. A search with twice the effort, from another seed, found a lower form, by over 0.02 J/m², in 3 of 34 films with an ending or moved ions that keep their phase. The largest gain was 0.09 J/m², or 8% of their mean surface energy. The records give the forms so found, but a film with no such start may have missed as much."], "members": [{"member": "n = 1", "r²SCAN+rVV10": 175.8, "r²SCAN": 126.5, "PBEsol": 121.6, "LDA": 154.6, "one-shot HSE06": 100.8}, {"member": "n = 3", "r²SCAN+rVV10": -93.5, "r²SCAN": -83.9, "PBEsol": -101.6, "LDA": -179.6, "one-shot HSE06": -60.1}], "agreement": {"margin": 3.0, "all methods": {"on_each_member's_sign": {"agree": 2, "disagree": 0}, "on_each_pair's_order": {"agree": 1, "disagree": 0}}, "r²SCAN against r²SCAN+rVV10": {"on_each_member's_sign": {"agree": 2, "disagree": 0}, "on_each_pair's_order": {"agree": 1, "disagree": 0}, "mean_difference": -19.9, "mean_absolute_difference_as_percent_of_the_mean_size": 21.9, "mean_absolute_difference_in_changes_between_members_as_percent_of_their_mean_size": 21.9}, "PBEsol against r²SCAN+rVV10": {"on_each_member's_sign": {"agree": 2, "disagree": 0}, "on_each_pair's_order": {"agree": 1, "disagree": 0}, "mean_difference": -31.2, "mean_absolute_difference_as_percent_of_the_mean_size": 23.1, "mean_absolute_difference_in_changes_between_members_as_percent_of_their_mean_size": 17.1}, "LDA against r²SCAN+rVV10": {"on_each_member's_sign": {"agree": 2, "disagree": 0}, "on_each_pair's_order": {"agree": 1, "disagree": 0}, "mean_difference": -53.7, "mean_absolute_difference_as_percent_of_the_mean_size": 39.8, "mean_absolute_difference_in_changes_between_members_as_percent_of_their_mean_size": 24.1}, "one-shot HSE06 against r²SCAN+rVV10": {"on_each_member's_sign": {"agree": 2, "disagree": 0}, "on_each_pair's_order": {"agree": 1, "disagree": 0}, "mean_difference": -20.8, "mean_absolute_difference_as_percent_of_the_mean_size": 40.3, "mean_absolute_difference_in_changes_between_members_as_percent_of_their_mean_size": 40.3}}}, {"quantity": "the film's gap, in eV", "methods_and_checks": ["Single points, in VASP unless another code is named, on r²SCAN+rVV10 structures that the learned potential PET-MAD searched, at 0 K with static nuclei. One-shot HSE06 is HSE06's energy and levels on r²SCAN+rVV10's orbitals, without self-consistency. The crystals' ionisation energies in HSE06, one-shot or self-consistent, against 9 from photoemission on oxides and GaN: 7% off on average (our mark is 10%), and 3 are too large in size; the changes between them are 71% off (mark 50%), and 24 of 27 go the right way. This missed our marks. A search with twice the effort, from another seed, found a lower form, by over 0.02 J/m², in 3 of 34 films with an ending or moved ions that keep their phase. The largest gain was 0.09 J/m², or 8% of their mean surface energy. The records give the forms so found, but a film with no such start may have missed as much. With hydrogen on the faces, the levels depend on which of several nearly tied arrangements is lowest. In 33 of our first 94 watered films with several forms, those within 0.1 eV of each other differed by over 0.5 eV in the vacuum's step, and by up to 1.9 eV, or 30% of an ionisation energy. One-shot gaps are wider than self-consistent ones by 10% in TiO2, 32% in CeO2, and within 5% of them in our other compounds that had both."], "members": [{"member": "n = 1", "r²SCAN+rVV10": 4.14, "one-shot HSE06": 5.28}, {"member": "n = 3", "r²SCAN+rVV10": 3.63, "one-shot HSE06": 4.74}], "agreement": {"margin": 0.05, "one-shot HSE06 against r²SCAN+rVV10": {"on_each_member's_sign": {"agree": 2, "disagree": 0}, "on_each_pair's_order": {"agree": 1, "disagree": 0}, "mean_difference": 1.13, "mean_absolute_difference_as_percent_of_the_mean_size": 29.0, "mean_absolute_difference_in_changes_between_members_as_percent_of_their_mean_size": 5.9}}}, {"quantity": "the crystal's ionisation energy through the film's faces, as their mean, in eV", "methods_and_checks": ["Single points, in VASP unless another code is named, on r²SCAN+rVV10 structures that the learned potential PET-MAD searched, at 0 K with static nuclei. One-shot HSE06 is HSE06's energy and levels on r²SCAN+rVV10's orbitals, without self-consistency. The crystals' ionisation energies in HSE06, one-shot or self-consistent, against 9 from photoemission on oxides and GaN: 7% off on average (our mark is 10%), and 3 are too large in size; the changes between them are 71% off (mark 50%), and 24 of 27 go the right way. This missed our marks. A search with twice the effort, from another seed, found a lower form, by over 0.02 J/m², in 3 of 34 films with an ending or moved ions that keep their phase. The largest gain was 0.09 J/m², or 8% of their mean surface energy. The records give the forms so found, but a film with no such start may have missed as much. With hydrogen on the faces, the levels depend on which of several nearly tied arrangements is lowest. In 33 of our first 94 watered films with several forms, those within 0.1 eV of each other differed by over 0.5 eV in the vacuum's step, and by up to 1.9 eV, or 30% of an ionisation energy. One-shot gaps are wider than self-consistent ones by 10% in TiO2, 32% in CeO2, and within 5% of them in our other compounds that had both."], "members": [{"member": "n = 1", "r²SCAN+rVV10": 8.15, "one-shot HSE06": 8.88}, {"member": "n = 3", "r²SCAN+rVV10": 8.49, "one-shot HSE06": 9.22}], "agreement": {"margin": 0.05, "one-shot HSE06 against r²SCAN+rVV10": {"on_each_member's_sign": {"agree": 2, "disagree": 0}, "on_each_pair's_order": {"agree": 1, "disagree": 0}, "mean_difference": 0.73, "mean_absolute_difference_as_percent_of_the_mean_size": 8.8, "mean_absolute_difference_in_changes_between_members_as_percent_of_their_mean_size": 0.0}}}, {"quantity": "the energy of the change from the bare film, against free HCl at 0 K, in eV for each (HCl taken up)", "methods_and_checks": ["Single points, in VASP unless another code is named, on r²SCAN+rVV10 structures that the learned potential PET-MAD searched, at 0 K with static nuclei. One-shot HSE06 is HSE06's energy and levels on r²SCAN+rVV10's orbitals, without self-consistency. It hasn't been checked against measurements. A search with twice the effort, from another seed, found a lower form, by over 0.02 J/m², in 3 of 34 films with an ending or moved ions that keep their phase. The largest gain was 0.09 J/m², or 8% of their mean surface energy. The records give the forms so found, but a film with no such start may have missed as much."], "members": [{"member": "n = 1", "r²SCAN+rVV10": -2.246, "r²SCAN": -2.224, "PBEsol": -1.99, "LDA": -2.113, "one-shot HSE06": -2.213}, {"member": "n = 3", "r²SCAN+rVV10": -1.467, "r²SCAN": -1.302, "PBEsol": -1.258, "LDA": -1.596, "one-shot HSE06": -1.167}], "agreement": {"margin": 0.03, "all methods": {"on_each_member's_sign": {"agree": 2, "disagree": 0}, "on_each_pair's_order": {"agree": 1, "disagree": 0}}, "r²SCAN against r²SCAN+rVV10": {"on_each_member's_sign": {"agree": 2, "disagree": 0}, "on_each_pair's_order": {"agree": 1, "disagree": 0}, "mean_difference": 0.0935, "mean_absolute_difference_as_percent_of_the_mean_size": 5.0, "mean_absolute_difference_in_changes_between_members_as_percent_of_their_mean_size": 18.4}, "PBEsol against r²SCAN+rVV10": {"on_each_member's_sign": {"agree": 2, "disagree": 0}, "on_each_pair's_order": {"agree": 1, "disagree": 0}, "mean_difference": 0.233, "mean_absolute_difference_as_percent_of_the_mean_size": 12.5, "mean_absolute_difference_in_changes_between_members_as_percent_of_their_mean_size": 6.0}, "LDA against r²SCAN+rVV10": {"on_each_member's_sign": {"agree": 2, "disagree": 0}, "on_each_pair's_order": {"agree": 1, "disagree": 0}, "mean_difference": 0.002, "mean_absolute_difference_as_percent_of_the_mean_size": 7.1, "mean_absolute_difference_in_changes_between_members_as_percent_of_their_mean_size": 33.6}, "one-shot HSE06 against r²SCAN+rVV10": {"on_each_member's_sign": {"agree": 2, "disagree": 0}, "on_each_pair's_order": {"agree": 1, "disagree": 0}, "mean_difference": 0.166, "mean_absolute_difference_as_percent_of_the_mean_size": 9.0, "mean_absolute_difference_in_changes_between_members_as_percent_of_their_mean_size": 34.3}}}, {"quantity": "the mean surface stress, in N/m", "methods_and_checks": ["Single points, in VASP unless another code is named, on r²SCAN+rVV10 structures that the learned potential PET-MAD searched, at 0 K with static nuclei. One-shot HSE06 is HSE06's energy and levels on r²SCAN+rVV10's orbitals, without self-consistency. It hasn't been checked against measurements. A search with twice the effort, from another seed, found a lower form, by over 0.02 J/m², in 3 of 34 films with an ending or moved ions that keep their phase. The largest gain was 0.09 J/m², or 8% of their mean surface energy. The records give the forms so found, but a film with no such start may have missed as much."], "members": [{"member": "n = 1", "r²SCAN+rVV10": 1.51}, {"member": "n = 3", "r²SCAN+rVV10": -1.34}]}]}